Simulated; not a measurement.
{"material": "Mo₈P₅ on InAlAs₂(001)", "family": "metallic compounds on III–V and II–VI semiconductors", "design": {"semiconductor": "InAlAs2", "face": "(001)", "contact": "Mo8P5"}, "name": "Mo₈P₅ on InAlAs₂(001)", "semiconductor": "InAlAs2", "semiconductor_face": "(001)", "contact": "Mo8P5", "contact_structure": "relaxed from COD 1527600", "contact_space_group": "Pm", "spin": "none, so any magnetic order is left out", "terminating_element": null, "segregated_element": null, "method": "Periodic cells of alternating semiconductor and contact, each with two interfaces and its own orientation of the contact, which takes the strain. The learned potential PET-MAD chose each cell's endings and arrangement. Our DFT code then relaxed all but the semiconductor's middle in r²SCAN (PAW, 480 eV). A barrier joins r²SCAN's Fermi level to the bulk's HSE06 band edges through the electrostatic potential in that middle, with spin–orbit coupling in the valence edge. It and the interface energy are means of the cell's two interfaces. The interface energy is against the bulk semiconductor and the strained contact, whose strain energy is the learned potential's, at the chemical potentials given, which are in the middle of any range that is left free, and against the pure element for any added atoms. That with no reservoir has each cell at the potentials that favour it least, of those that the two crystals allow with the difference between the two mixed elements held as given. A relaxation has settled once its forces are under 0.12 eV/Å and the next step promises under 0.03 eV, or once they are under 0.35 eV/Å and two steps have gained under 0.03 eV.", "check_against_measurements": {"summary": "This method failed its comparison with measurements on such contacts. Against 47 published barriers of cleanly laid contacts on III–V crystals, nearly all pure metals and two on an antimony-covered face, it was 0.30 eV off (root mean square), and 0.19 eV too low on average. The difference between two contacts on one crystal was 0.22 eV off, which is worse than the 0.17 eV of predicting none, though the difference between two semiconductors under one metal did beat that. These compounds, the ordered alloys and interface energies are unchecked. So these values are this method's, and aren't known to be a real contact's.", "properties": {}}, "notes": ["arsenic's chemical potential is against its layers as r²SCAN relaxed them, which lie much further apart than in grey arsenic", "every interface is clean and at 0 K; the search lets the outer 3 to 4 Å of each crystal mix, which for a reactive metal can take up most or all of the contact, as that may be only 11 Å thick", "the search is short and can miss the lowest arrangement, and the barriers have no image lowering or band bending", "the k-mesh is shifted to leave out the zone's centre, so states at a band's very edge aren't sampled; a negative barrier means that the Fermi level lies in the band, and its size is rough", "VASP supplied the band edges' small steps from the k-mesh to the true extrema, and the spin–orbit shift", "the two mixed elements' chemical potentials differ as the energies of formation of InAs and AlAs do, or as nearly as the contact allows", "InAlAs₂ is an ordered crystal, which stands for the alloy with equal parts"], "caution": "Some of these results are doubtful; see the notes after them.", "electron_barrier_eV": 0.55, "hole_barrier_eV": 0.81, "hse06_band_gap_eV": 1.36, "interface_energy_J_per_m2": 1.14, "interface_energy_with_no_reservoir_J_per_m2": 1.39, "values_are": "means over the cells", "cells_without_a_result": 0, "barrier_standard_error_eV": 0.07, "barrier_standard_error_is": "from the 0.14 eV by which such a contact's cells usually scatter", "chemical_potentials_against_the_elements_eV": {"In": -0.37, "Al": -0.85, "As": -0.37, "Mo": -0.42, "P": -0.67}, "cells": [{"contact_face": "(001)", "contact_strains_percent": [2.6, 0.5], "area_angstrom2": 86.3, "formula": "Al20As45In20Mo48P31", "electron_barrier_eV": 0.5, "hole_barrier_eV": 0.86, "interface_energy_J_per_m2": 1.18, "rough_electron_barriers_at_the_semiconductors_upper_and_lower_faces_from_the_field_in_its_middle_eV": [0.58, 0.42], "k_mesh": [4, 4, 1], "largest_force_eV_per_angstrom": 0.091, "relaxation_settled": true, "thickest_mixed_layer_angstrom": 0.0, "contact_atoms": 79, "contact_atoms_over_3.6_angstrom_from_the_semiconductors": 50, "structure_from_the_learned_potential": {"lattice_angstrom": [[4.156, 8.311, 0.0], [-8.311, 4.156, 0.0], [0.802, 2.787, 38.585]], "species": ["P", "P", "P", "P", "Mo", "Mo", "Mo", "Mo", "Mo", "Mo", "Mo", "Mo", "P", "P", "P", "P", "Mo", "Mo", "Mo", "Mo", "P", "P", "P", "P", "Mo", "Mo", "Mo", "Mo", "As", "As", "As", "As", "As", "In", "In", "In", "In", "In", "As", "As", "As", "As", "As", "Al", "Al", "Al", "Al", "Al", "As", "As", "As", "As", "As", "In", "In", "In", "In", "In", "As", "As", "As", "As", "As", "Al", "Al", "Al", "Al", "Al", "As", "As", "As", "As", "As", "In", "In", "In", "In", "In", "As", "As", "As", "As", "As", "Al", "Al", "Al", "Al", "Al", "As", "As", "As", "As", "As", "In", "In", "In", "In", "In", "As", "As", "As", "As", "As", "Al", "Al", "Al", "Al", "Al", "As", "As", "As", "As", "As", "P", "P", "P", "Mo", "Mo", "Mo", "Mo", "Mo", "Mo", "Mo", "Mo", "P", "P", "P", "P", "Mo", "Mo", "Mo", "Mo", "Mo", "Mo", "Mo", "Mo", "P", "P", "P", "P", "Mo", "Mo", "Mo", "Mo", "Mo", "Mo", "Mo", "Mo", "P", "P", "P", "P", "P", "P", "P", "P", "Mo", "Mo", "Mo", "Mo", "Mo", "Mo", "Mo", "Mo"], "cartesian_positions_angstrom": [[-2.998, 11.473, -16.81], [2.101, 6.265, -16.811], [-4.054, 4.22, -16.748], [-1.004, 5.248, -16.749], [-0.032, 7.617, -16.39], [-3.177, 6.635, -16.382], [-6.26, 5.527, -16.371], [3.14, 8.551, -16.354], [-4.127, 9.483, -15.904], [-0.926, 10.435, -15.897], [-1.97, 3.086, -15.897], [1.083, 4.188, -15.893], [-2.009, 8.334, -15.246], [-5.136, 7.287, -15.228], [1.177, 9.31, -15.187], [0.095, 2.025, -15.16], [1.775, 6.817, -14.304], [-1.183, 5.741, -14.297], [-7.174, 3.792, -14.283], [-4.224, 4.722, -14.288], [-4.313, 10.118, -13.617], [-2.14, 3.618, -13.582], [0.86, 4.752, -13.539], [-5.213, 2.679, -13.519], [-0.386, 8.584, -13.512], [-3.521, 7.682, -13.463], [-6.584, 6.555, -13.46], [-1.373, 1.299, -13.325], [-2.849, 5.555, -12.274], [1.49, 7.769, -12.025], [-7.551, 4.561, -11.986], [-5.409, 8.024, -11.723], [-1.987, 8.56, -11.576], [-2.023, 2.019, -10.656], [2.166, 6.006, -10.194], [-2.237, 10.792, -10.241], [-6.278, 6.138, -10.117], [-2.03, 6.527, -9.91], [-4.086, 2.16, -8.859], [-0.139, 2.101, -8.674], [0.11, 6.154, -8.54], [-4.193, 6.194, -8.504], [-4.168, 10.429, -8.508], [-4.122, 4.074, -7.265], [-4.157, 8.318, -7.198], [-0.035, 0.065, -7.234], [-0.017, 4.094, -7.213], [0.045, 8.388, -7.367], [-6.228, 4.147, -5.93], [-6.243, 8.305, -5.887], [2.05, 8.337, -5.912], [-2.084, 4.145, -5.887], [-2.024, 8.315, -5.952], [-2.078, 10.389, -4.298], [-6.233, 6.233, -4.298], [2.078, 6.233, -4.298], [-2.078, 2.078, -4.298], [-2.078, 6.233, -4.298], [-4.156, 2.078, -2.695], [-4.156, 6.233, -2.695], [-4.156, 10.389, -2.695], [0.0, 2.078, -2.695], [0.0, 6.233, -2.695], [-4.156, 4.156, -1.348], [-4.156, 8.311, -1.348], [0.0, 0.0, -1.348], [0.0, 4.156, -1.348], [0.0, 8.311, -1.348], [-6.233, 4.156, 0.0], [-6.233, 8.311, 0.0], [2.078, 8.311, 0.0], [-2.078, 4.156, 0.0], [-2.078, 8.311, 0.0], [-2.078, 10.389, 1.603], [-6.233, 6.233, 1.603], [2.078, 6.233, 1.603], [-2.078, 2.078, 1.603], [-2.078, 6.233, 1.603], [-4.156, 2.078, 3.206], [-4.156, 6.233, 3.206], [-4.156, 10.389, 3.206], [0.0, 2.078, 3.206], [0.0, 6.233, 3.206], [-4.156, 4.156, 4.554], [-4.156, 8.311, 4.554], [0.0, 0.0, 4.554], [0.0, 4.156, 4.554], [0.0, 8.311, 4.554], [-6.258, 4.177, 5.89], [-6.224, 8.318, 5.933], [2.072, 8.263, 5.937], [-2.066, 4.092, 5.858], [-2.071, 8.37, 5.921], [-1.923, 6.198, 7.365], [-2.138, 2.049, 7.507], [-2.188, 10.474, 7.545], [-6.272, 6.228, 7.529], [2.132, 6.203, 7.6], [-4.006, 6.148, 8.88], [-4.244, 2.125, 9.1], [-0.082, 2.045, 9.121], [0.008, 6.136, 9.155], [-4.161, 10.452, 9.341], [-3.982, 8.129, 10.288], [-0.154, 8.301, 10.339], [-4.038, 4.214, 10.408], [-0.037, 4.057, 10.572], [-0.191, 0.13, 10.755], [-6.09, 5.121, 11.506], [-6.043, 7.587, 11.496], [1.708, 8.804, 11.75], [-2.056, 7.884, 11.765], [-2.206, 4.026, 12.244], [-4.359, 10.227, 13.066], [-5.298, 2.787, 13.123], [0.723, 5.13, 13.138], [-7.39, 4.044, 13.563], [-1.387, 6.165, 13.623], [-4.452, 5.011, 13.622], [1.907, 7.176, 13.684], [-3.172, 2.037, 13.872], [-2.392, 9.254, 13.973], [-5.556, 8.33, 13.989], [-0.328, 3.19, 14.037], [-6.478, 6.072, 14.497], [-1.11, 0.853, 14.499], [-0.179, 8.118, 14.518], [-3.414, 7.0, 14.518], [-5.497, 3.384, 15.623], [0.646, 5.513, 15.715], [-4.509, 10.666, 15.7], [-2.462, 4.497, 15.74], [1.509, 8.326, 16.245], [-1.682, 7.275, 16.241], [-4.831, 6.232, 16.263], [0.46, 1.045, 16.27], [-3.413, 2.302, 16.285], [-2.418, 9.58, 16.343], [-0.36, 3.357, 16.354], [-5.559, 8.56, 16.374], [-3.017, 11.367, 18.108], [2.17, 6.186, 18.122], [-4.058, 4.098, 18.103], [-0.948, 5.144, 18.124], [-0.687, 9.618, 18.087], [-3.812, 8.568, 18.117], [-1.731, 2.333, 18.114], [1.366, 3.37, 18.125], [-6.15, 5.206, 18.179], [3.189, 8.323, 18.155], [-3.038, 6.256, 18.137], [0.065, 7.296, 18.11], [-2.419, 9.608, 19.859], [-5.54, 8.552, 19.869], [-3.464, 2.32, 19.854], [-0.341, 3.337, 19.892], [0.424, 1.041, 20.015], [1.424, 8.319, 20.023], [-4.73, 6.263, 20.026], [-1.654, 7.3, 20.054], [-5.556, 3.459, 20.48], [-4.537, 10.721, 20.473], [-2.424, 4.459, 20.487], [0.665, 5.491, 20.493]]}, "structure_relaxed_in_r2scan": {"lattice_angstrom": [[4.156, 8.311, 0.0], [-8.311, 4.156, 0.0], [0.85, 2.769, 38.618]], "species": ["P", "P", "P", "P", "Mo", "Mo", "Mo", "Mo", "Mo", "Mo", "Mo", "Mo", "P", "P", "P", "P", "Mo", "Mo", "Mo", "Mo", "P", "P", "P", "P", "Mo", "Mo", "Mo", "Mo", "As", "As", "As", "As", "As", "In", "In", "In", "In", "In", "As", "As", "As", "As", "As", "Al", "Al", "Al", "Al", "Al", "As", "As", "As", "As", "As", "In", "In", "In", "In", "In", "As", "As", "As", "As", "As", "Al", "Al", "Al", "Al", "Al", "As", "As", "As", "As", "As", "In", "In", "In", "In", "In", "As", "As", "As", "As", "As", "Al", "Al", "Al", "Al", "Al", "As", "As", "As", "As", "As", "In", "In", "In", "In", "In", "As", "As", "As", "As", "As", "Al", "Al", "Al", "Al", "Al", "As", "As", "As", "As", "As", "P", "P", "P", "Mo", "Mo", "Mo", "Mo", "Mo", "Mo", "Mo", "Mo", "P", "P", "P", "P", "Mo", "Mo", "Mo", "Mo", "Mo", "Mo", "Mo", "Mo", "P", "P", "P", "P", "Mo", "Mo", "Mo", "Mo", "Mo", "Mo", "Mo", "Mo", "P", "P", "P", "P", "P", "P", "P", "P", "Mo", "Mo", "Mo", "Mo", "Mo", "Mo", "Mo", "Mo"], "cartesian_positions_angstrom": [[-3.027, 11.503, -16.814], [2.058, 6.278, -16.834], [-4.106, 4.236, -16.788], [-1.058, 5.26, -16.795], [-0.079, 7.627, -16.42], [-3.238, 6.661, -16.407], [-6.309, 5.585, -16.415], [3.095, 8.565, -16.362], [-4.178, 9.532, -15.896], [-0.97, 10.46, -15.897], [-2.024, 3.082, -15.905], [1.023, 4.256, -15.906], [-2.062, 8.364, -15.295], [-5.187, 7.326, -15.267], [1.125, 9.332, -15.188], [0.043, 2.07, -15.211], [1.759, 6.852, -14.32], [-1.297, 5.746, -14.396], [-7.238, 3.814, -14.31], [-4.215, 4.747, -14.373], [-4.35, 10.13, -13.634], [-2.176, 3.636, -13.614], [0.782, 4.777, -13.577], [-5.255, 2.702, -13.568], [-0.464, 8.606, -13.556], [-3.567, 7.697, -13.497], [-6.652, 6.593, -13.547], [-1.406, 1.331, -13.352], [-2.882, 5.573, -12.309], [1.418, 7.819, -12.051], [-7.528, 4.693, -12.0], [-5.468, 7.958, -11.682], [-2.044, 8.582, -11.584], [-1.971, 2.053, -10.664], [2.139, 5.991, -10.272], [-2.213, 10.84, -10.266], [-6.215, 6.136, -10.001], [-2.056, 6.536, -9.925], [-4.07, 2.147, -8.85], [-0.124, 2.098, -8.638], [0.109, 6.156, -8.573], [-4.133, 6.177, -8.404], [-4.188, 10.433, -8.562], [-4.098, 4.041, -7.228], [-4.146, 8.344, -7.201], [-0.039, 0.037, -7.237], [-0.007, 4.114, -7.214], [0.044, 8.374, -7.376], [-6.229, 4.141, -5.924], [-6.233, 8.31, -5.884], [2.048, 8.331, -5.905], [-2.059, 4.142, -5.863], [-2.019, 8.32, -5.941], [-2.078, 10.389, -4.298], [-6.233, 6.233, -4.298], [2.078, 6.233, -4.298], [-2.078, 2.078, -4.298], [-2.078, 6.233, -4.298], [-4.156, 2.078, -2.695], [-4.156, 6.233, -2.695], [-4.156, 10.389, -2.695], [0.0, 2.078, -2.695], [0.0, 6.233, -2.695], [-4.156, 4.156, -1.348], [-4.156, 8.311, -1.348], [0.0, 0.0, -1.348], [0.0, 4.156, -1.348], [0.0, 8.311, -1.348], [-6.233, 4.156, 0.0], [-6.233, 8.311, 0.0], [2.078, 8.311, 0.0], [-2.078, 4.156, 0.0], [-2.078, 8.311, 0.0], [-2.078, 10.389, 1.603], [-6.233, 6.233, 1.603], [2.078, 6.233, 1.603], [-2.078, 2.078, 1.603], [-2.078, 6.233, 1.603], [-4.156, 2.078, 3.206], [-4.156, 6.233, 3.206], [-4.156, 10.389, 3.206], [0.0, 2.078, 3.206], [0.0, 6.233, 3.206], [-4.156, 4.156, 4.554], [-4.156, 8.311, 4.554], [0.0, 0.0, 4.554], [0.0, 4.156, 4.554], [0.0, 8.311, 4.554], [-6.254, 4.184, 5.88], [-6.225, 8.322, 5.927], [2.07, 8.277, 5.928], [-2.067, 4.096, 5.857], [-2.073, 8.379, 5.911], [-1.934, 6.208, 7.359], [-2.139, 2.056, 7.517], [-2.182, 10.484, 7.536], [-6.276, 6.229, 7.525], [2.132, 6.216, 7.588], [-4.014, 6.159, 8.877], [-4.252, 2.132, 9.098], [-0.076, 2.025, 9.128], [0.003, 6.13, 9.128], [-4.162, 10.485, 9.303], [-4.03, 8.184, 10.245], [-0.167, 8.283, 10.325], [-4.06, 4.229, 10.43], [-0.048, 4.057, 10.554], [-0.167, 0.125, 10.792], [-6.082, 5.191, 11.488], [-6.07, 7.691, 11.481], [1.702, 8.848, 11.7], [-2.109, 7.888, 11.702], [-2.18, 4.002, 12.217], [-4.328, 10.259, 13.15], [-5.31, 2.787, 13.076], [0.709, 5.203, 13.206], [-7.387, 4.099, 13.499], [-1.458, 6.178, 13.537], [-4.398, 4.963, 13.587], [1.924, 7.26, 13.635], [-3.216, 2.031, 13.891], [-2.346, 9.227, 13.947], [-5.572, 8.395, 13.988], [-0.341, 3.239, 14.031], [-6.478, 6.108, 14.469], [-1.085, 0.909, 14.475], [-0.163, 8.071, 14.536], [-3.454, 7.009, 14.486], [-5.486, 3.364, 15.563], [0.636, 5.513, 15.698], [-4.443, 10.652, 15.641], [-2.47, 4.448, 15.689], [1.541, 8.338, 16.211], [-1.706, 7.265, 16.204], [-4.828, 6.238, 16.23], [0.471, 1.048, 16.235], [-3.421, 2.295, 16.311], [-2.403, 9.58, 16.321], [-0.36, 3.38, 16.348], [-5.564, 8.588, 16.377], [-3.01, 11.397, 18.094], [2.177, 6.213, 18.105], [-4.052, 4.12, 18.088], [-0.966, 5.179, 18.106], [-0.714, 9.588, 18.078], [-3.782, 8.576, 18.1], [-1.684, 2.338, 18.106], [1.349, 3.359, 18.108], [-6.15, 5.219, 18.173], [3.202, 8.344, 18.158], [-3.048, 6.28, 18.125], [0.059, 7.309, 18.079], [-2.416, 9.615, 19.852], [-5.536, 8.554, 19.837], [-3.449, 2.306, 19.829], [-0.335, 3.328, 19.889], [0.448, 1.032, 20.03], [1.444, 8.299, 20.02], [-4.738, 6.242, 20.036], [-1.651, 7.279, 20.078], [-5.508, 3.431, 20.44], [-4.547, 10.699, 20.436], [-2.406, 4.438, 20.457], [0.64, 5.463, 20.452]]}}, {"contact_face": "(001)", "contact_strains_percent": [2.6, 0.5], "area_angstrom2": 86.3, "formula": "Al20As44In25Mo55P36", "electron_barrier_eV": 0.72, "hole_barrier_eV": 0.64, "interface_energy_J_per_m2": 1.21, "rough_electron_barriers_at_the_semiconductors_upper_and_lower_faces_from_the_field_in_its_middle_eV": [0.83, 0.6], "k_mesh": [4, 4, 1], "largest_force_eV_per_angstrom": 0.202, "relaxation_settled": true, "thickest_mixed_layer_angstrom": 0.0, "contact_atoms": 91, "contact_atoms_over_3.6_angstrom_from_the_semiconductors": 65, "structure_from_the_learned_potential": {"lattice_angstrom": [[4.156, 8.311, 0.0], [-8.311, 4.156, 0.0], [2.669, -2.156, 42.225]], "species": ["Mo", "Mo", "Mo", "Mo", "P", "Mo", "Mo", "Mo", "Mo", "P", "P", "P", "Mo", "Mo", "Mo", "Mo", "Mo", "Mo", "Mo", "P", "P", "Mo", "P", "P", "As", "As", "As", "In", "As", "In", "In", "In", "In", "As", "As", "As", "As", "As", "Al", "Al", "Al", "Al", "Al", "As", "As", "As", "As", "As", "In", "In", "In", "In", "In", "As", "As", "As", "As", "As", "Al", "Al", "Al", "Al", "Al", "As", "As", "As", "As", "As", "In", "In", "In", "In", "In", "As", "As", "As", "As", "As", "Al", "Al", "Al", "Al", "Al", "As", "As", "As", "As", "As", "In", "In", "In", "In", "In", "As", "As", "As", "As", "As", "Al", "Al", "Al", "Al", "Al", "As", "As", "As", "As", "As", "In", "In", "In", "In", "In", "P", "P", "P", "P", "Mo", "Mo", "Mo", "Mo", "Mo", "Mo", "Mo", "P", "P", "P", "P", "Mo", "Mo", "Mo", "Mo", "Mo", "Mo", "Mo", "Mo", "P", "P", "P", "P", "Mo", "Mo", "Mo", "Mo", "Mo", "Mo", "Mo", "Mo", "P", "P", "P", "P", "P", "P", "P", "P", "Mo", "Mo", "Mo", "Mo", "Mo", "Mo", "Mo", "Mo", "P", "P", "P", "P", "Mo", "Mo", "Mo", "Mo", "Mo", "Mo", "Mo", "Mo", "P", "P", "P", "P"], "cartesian_positions_angstrom": [[-1.604, 9.981, -15.605], [-6.769, 4.783, -15.558], [0.5, 3.757, -15.523], [-0.537, 6.856, -15.527], [-2.676, 7.898, -14.98], [-4.973, 7.085, -14.978], [1.249, 9.207, -14.965], [2.264, 6.061, -14.959], [-3.929, 3.983, -14.973], [-1.61, 4.752, -14.94], [-0.56, 1.625, -14.894], [-3.735, 11.037, -14.885], [-3.724, 9.232, -13.292], [-0.962, 8.535, -13.264], [-2.633, 6.177, -13.248], [-1.638, 3.017, -13.234], [-6.068, 3.283, -13.218], [3.505, 8.221, -13.185], [-7.069, 6.301, -13.141], [-5.982, 8.455, -13.168], [1.221, 7.478, -13.149], [0.095, 5.303, -13.09], [-3.88, 2.291, -13.094], [-4.85, 5.387, -13.09], [-2.596, 8.003, -11.398], [-1.777, 4.673, -11.402], [-7.324, 4.472, -11.32], [-5.01, 10.545, -11.016], [1.036, 5.25, -10.633], [-1.777, 1.811, -10.672], [-1.686, 10.494, -10.508], [-6.481, 6.85, -10.26], [-2.259, 6.327, -9.398], [-3.862, 2.08, -8.825], [-3.847, 10.404, -8.664], [0.138, 6.208, -8.517], [-0.109, 2.106, -8.56], [-4.578, 6.256, -8.457], [-4.224, 4.072, -7.294], [-4.176, 8.398, -7.241], [0.054, -0.013, -7.324], [-0.06, 4.11, -7.17], [0.12, 8.429, -7.306], [-6.244, 4.126, -5.893], [-6.251, 8.33, -5.879], [2.145, 8.31, -5.915], [-2.16, 4.174, -5.903], [-2.018, 8.302, -5.969], [-2.078, 10.389, -4.298], [-6.233, 6.233, -4.298], [2.078, 6.233, -4.298], [-2.078, 2.078, -4.298], [-2.078, 6.233, -4.298], [-4.156, 2.078, -2.695], [-4.156, 6.233, -2.695], [-4.156, 10.389, -2.695], [0.0, 2.078, -2.695], [0.0, 6.233, -2.695], [-4.156, 4.156, -1.348], [-4.156, 8.311, -1.348], [0.0, 0.0, -1.348], [0.0, 4.156, -1.348], [0.0, 8.311, -1.348], [-6.233, 4.156, 0.0], [-6.233, 8.311, 0.0], [2.078, 8.311, 0.0], [-2.078, 4.156, 0.0], [-2.078, 8.311, 0.0], [-2.078, 10.389, 1.603], [-6.233, 6.233, 1.603], [2.078, 6.233, 1.603], [-2.078, 2.078, 1.603], [-2.078, 6.233, 1.603], [-4.156, 2.078, 3.206], [-4.156, 6.233, 3.206], [-4.156, 10.389, 3.206], [0.0, 2.078, 3.206], [0.0, 6.233, 3.206], [-4.156, 4.156, 4.554], [-4.156, 8.311, 4.554], [0.0, 0.0, 4.554], [0.0, 4.156, 4.554], [0.0, 8.311, 4.554], [-6.232, 4.149, 5.899], [-6.233, 8.304, 5.905], [2.076, 8.3, 5.912], [-2.079, 4.145, 5.898], [-2.079, 8.314, 5.9], [-2.086, 6.229, 7.491], [-6.242, 6.223, 7.506], [-2.072, 10.388, 7.512], [-2.083, 2.074, 7.512], [2.078, 6.218, 7.522], [-0.023, 6.194, 9.105], [-4.157, 6.246, 9.112], [-0.001, 2.017, 9.12], [-4.155, 2.102, 9.125], [-4.141, 10.381, 9.132], [0.024, 8.298, 10.415], [-0.016, 4.091, 10.447], [-4.151, 8.306, 10.475], [-4.175, 4.198, 10.487], [-4.161, 12.429, 10.522], [2.08, 4.247, 11.798], [-2.037, 8.298, 11.806], [-2.1, 4.01, 11.83], [2.047, 8.222, 11.839], [-6.246, 4.206, 11.889], [-1.317, 6.144, 13.132], [-6.605, 6.375, 13.389], [-1.584, 10.376, 13.41], [-2.848, 1.894, 13.424], [1.77, 6.209, 13.595], [-0.47, 0.389, 15.273], [-1.363, 3.543, 15.31], [-3.464, 9.702, 15.409], [-2.371, 6.737, 15.541], [-0.246, 5.641, 15.785], [0.719, 2.427, 15.924], [-6.615, 3.528, 15.912], [2.918, 6.678, 16.249], [-2.236, 1.573, 16.288], [-4.34, 7.711, 16.303], [-3.219, 4.65, 16.354], [0.527, 7.725, 16.66], [-5.539, 5.556, 16.676], [-4.62, 2.434, 16.676], [1.69, 4.507, 16.727], [-2.994, 10.062, 17.904], [0.106, 0.576, 17.954], [-0.876, 3.681, 17.981], [-1.847, 6.737, 17.99], [0.874, 6.039, 18.446], [-0.14, 9.152, 18.458], [-5.352, 3.933, 18.491], [-6.362, 7.023, 18.508], [-4.034, 7.843, 18.589], [3.164, 6.784, 18.584], [-2.023, 1.592, 18.62], [-3.043, 4.695, 18.625], [-2.304, 8.418, 20.347], [-3.346, 11.526, 20.366], [-0.23, 2.179, 20.377], [-1.257, 5.301, 20.367], [-4.066, 6.087, 20.369], [-5.118, 9.224, 20.355], [2.158, 8.164, 20.361], [-3.041, 2.986, 20.375], [-0.153, 7.405, 20.355], [-1.196, 10.513, 20.36], [-6.388, 5.314, 20.363], [0.89, 4.29, 20.336], [-4.101, 7.824, 22.113], [3.166, 6.776, 22.12], [-2.028, 1.578, 22.122], [-3.066, 4.705, 22.127], [-0.181, 9.124, 22.272], [-5.37, 3.933, 22.262], [-6.403, 7.051, 22.251], [0.863, 6.014, 22.261], [-1.961, 6.814, 22.737], [-2.994, 9.927, 22.728], [0.123, 0.567, 22.734], [-0.919, 3.688, 22.733], [0.581, 7.647, 24.041], [-4.607, 2.453, 24.038], [-5.639, 5.577, 24.038], [1.631, 4.535, 24.033], [-2.286, 1.494, 24.462], [-3.333, 4.608, 24.468], [-4.371, 7.74, 24.465], [2.918, 6.687, 24.461], [-1.465, 8.716, 24.939], [-6.628, 3.511, 24.937], [0.635, 2.467, 24.92], [-0.427, 5.577, 24.905], [-2.579, 6.598, 25.506], [-3.607, 9.72, 25.522], [-0.489, 0.361, 25.503], [-1.529, 3.469, 25.504]]}, "structure_relaxed_in_r2scan": {"lattice_angstrom": [[4.156, 8.311, 0.0], [-8.311, 4.156, 0.0], [2.642, -2.205, 42.223]], "species": ["Mo", "Mo", "Mo", "Mo", "P", "Mo", "Mo", "Mo", "Mo", "P", "P", "P", "Mo", "Mo", "Mo", "Mo", "Mo", "Mo", "Mo", "P", "P", "Mo", "P", "P", "As", "As", "As", "In", "As", "In", "In", "In", "In", "As", "As", "As", "As", "As", "Al", "Al", "Al", "Al", "Al", "As", "As", "As", "As", "As", "In", "In", "In", "In", "In", "As", "As", "As", "As", "As", "Al", "Al", "Al", "Al", "Al", "As", "As", "As", "As", "As", "In", "In", "In", "In", "In", "As", "As", "As", "As", "As", "Al", "Al", "Al", "Al", "Al", "As", "As", "As", "As", "As", "In", "In", "In", "In", "In", "As", "As", "As", "As", "As", "Al", "Al", "Al", "Al", "Al", "As", "As", "As", "As", "As", "In", "In", "In", "In", "In", "P", "P", "P", "P", "Mo", "Mo", "Mo", "Mo", "Mo", "Mo", "Mo", "P", "P", "P", "P", "Mo", "Mo", "Mo", "Mo", "Mo", "Mo", "Mo", "Mo", "P", "P", "P", "P", "Mo", "Mo", "Mo", "Mo", "Mo", "Mo", "Mo", "Mo", "P", "P", "P", "P", "P", "P", "P", "P", "Mo", "Mo", "Mo", "Mo", "Mo", "Mo", "Mo", "Mo", "P", "P", "P", "P", "Mo", "Mo", "Mo", "Mo", "Mo", "Mo", "Mo", "Mo", "P", "P", "P", "P"], "cartesian_positions_angstrom": [[-1.596, 10.014, -15.578], [-6.75, 4.788, -15.509], [0.519, 3.78, -15.478], [-0.512, 6.86, -15.494], [-2.67, 7.911, -14.971], [-4.971, 7.079, -14.961], [1.22, 9.21, -14.974], [2.237, 6.064, -14.95], [-3.953, 4.01, -14.981], [-1.614, 4.772, -14.955], [-0.559, 1.623, -14.856], [-3.735, 11.058, -14.866], [-3.736, 9.269, -13.26], [-1.021, 8.556, -13.243], [-2.626, 6.163, -13.236], [-1.675, 3.039, -13.251], [-6.089, 3.311, -13.186], [3.425, 8.22, -13.152], [-7.08, 6.313, -13.122], [-6.007, 8.444, -13.176], [1.153, 7.478, -13.179], [0.061, 5.286, -13.072], [-3.932, 2.319, -13.122], [-4.853, 5.387, -13.043], [-2.665, 7.976, -11.381], [-1.812, 4.626, -11.382], [-7.377, 4.483, -11.309], [-4.994, 10.522, -10.967], [1.025, 5.248, -10.632], [-1.806, 1.736, -10.691], [-1.664, 10.491, -10.501], [-6.421, 6.849, -10.284], [-2.277, 6.29, -9.387], [-3.846, 2.08, -8.806], [-3.808, 10.397, -8.633], [0.121, 6.212, -8.524], [-0.096, 2.095, -8.596], [-4.589, 6.236, -8.423], [-4.212, 4.06, -7.276], [-4.169, 8.381, -7.233], [0.052, -0.004, -7.321], [-0.068, 4.095, -7.194], [0.114, 8.433, -7.302], [-6.244, 4.128, -5.884], [-6.259, 8.328, -5.886], [2.143, 8.312, -5.913], [-2.151, 4.17, -5.894], [-2.018, 8.3, -5.954], [-2.078, 10.389, -4.298], [-6.233, 6.233, -4.298], [2.078, 6.233, -4.298], [-2.078, 2.078, -4.298], [-2.078, 6.233, -4.298], [-4.156, 2.078, -2.695], [-4.156, 6.233, -2.695], [-4.156, 10.389, -2.695], [0.0, 2.078, -2.695], [0.0, 6.233, -2.695], [-4.156, 4.156, -1.348], [-4.156, 8.311, -1.348], [0.0, 0.0, -1.348], [0.0, 4.156, -1.348], [0.0, 8.311, -1.348], [-6.233, 4.156, 0.0], [-6.233, 8.311, 0.0], [2.078, 8.311, 0.0], [-2.078, 4.156, 0.0], [-2.078, 8.311, 0.0], [-2.078, 10.389, 1.603], [-6.233, 6.233, 1.603], [2.078, 6.233, 1.603], [-2.078, 2.078, 1.603], [-2.078, 6.233, 1.603], [-4.156, 2.078, 3.206], [-4.156, 6.233, 3.206], [-4.156, 10.389, 3.206], [0.0, 2.078, 3.206], [0.0, 6.233, 3.206], [-4.156, 4.156, 4.554], [-4.156, 8.311, 4.554], [0.0, 0.0, 4.554], [0.0, 4.156, 4.554], [0.0, 8.311, 4.554], [-6.234, 4.162, 5.896], [-6.235, 8.316, 5.905], [2.075, 8.308, 5.91], [-2.08, 4.16, 5.892], [-2.08, 8.325, 5.899], [-2.091, 6.241, 7.489], [-6.251, 6.235, 7.506], [-2.082, 10.405, 7.507], [-2.09, 2.09, 7.5], [2.068, 6.229, 7.527], [-0.035, 6.21, 9.102], [-4.168, 6.269, 9.098], [-0.017, 2.052, 9.107], [-4.16, 2.128, 9.101], [-4.15, 10.412, 9.121], [0.007, 8.329, 10.395], [-0.043, 4.112, 10.458], [-4.162, 8.333, 10.459], [-4.181, 4.22, 10.469], [-4.185, 12.47, 10.51], [2.069, 4.288, 11.783], [-2.05, 8.365, 11.777], [-2.129, 4.058, 11.853], [2.019, 8.263, 11.824], [-6.258, 4.242, 11.85], [-1.313, 6.226, 13.1], [-6.48, 6.407, 13.383], [-1.585, 10.43, 13.396], [-2.851, 1.929, 13.449], [1.762, 6.251, 13.579], [-0.412, 0.376, 15.279], [-1.307, 3.517, 15.314], [-3.541, 9.685, 15.29], [-2.388, 6.681, 15.52], [-0.235, 5.645, 15.756], [0.768, 2.4, 15.901], [-6.62, 3.479, 15.957], [2.894, 6.677, 16.227], [-2.177, 1.559, 16.288], [-4.333, 7.683, 16.298], [-3.188, 4.601, 16.38], [0.568, 7.735, 16.617], [-5.489, 5.512, 16.699], [-4.583, 2.431, 16.701], [1.687, 4.492, 16.753], [-2.998, 9.988, 17.838], [0.092, 0.525, 17.938], [-0.858, 3.634, 17.95], [-1.871, 6.771, 17.959], [0.851, 6.035, 18.411], [-0.145, 9.088, 18.439], [-5.351, 3.911, 18.496], [-6.373, 6.962, 18.469], [-4.045, 7.801, 18.587], [3.174, 6.746, 18.572], [-2.024, 1.572, 18.625], [-3.022, 4.68, 18.629], [-2.286, 8.41, 20.35], [-3.306, 11.481, 20.345], [-0.204, 2.188, 20.355], [-1.224, 5.294, 20.346], [-4.072, 6.055, 20.379], [-5.119, 9.198, 20.342], [2.167, 8.13, 20.342], [-3.039, 2.973, 20.372], [-0.133, 7.4, 20.368], [-1.159, 10.479, 20.38], [-6.375, 5.296, 20.404], [0.914, 4.28, 20.346], [-4.102, 7.796, 22.1], [3.173, 6.744, 22.1], [-2.005, 1.553, 22.087], [-3.07, 4.686, 22.117], [-0.184, 9.095, 22.306], [-5.375, 3.882, 22.301], [-6.408, 7.035, 22.296], [0.852, 5.994, 22.301], [-1.956, 6.779, 22.705], [-2.991, 9.89, 22.705], [0.147, 0.513, 22.676], [-0.928, 3.684, 22.698], [0.602, 7.636, 24.101], [-4.587, 2.413, 24.092], [-5.629, 5.551, 24.081], [1.64, 4.53, 24.087], [-2.233, 1.493, 24.427], [-3.317, 4.582, 24.461], [-4.348, 7.715, 24.46], [2.962, 6.674, 24.446], [-1.484, 8.669, 24.972], [-6.617, 3.487, 24.981], [0.636, 2.438, 24.935], [-0.456, 5.556, 24.929], [-2.588, 6.56, 25.532], [-3.6, 9.692, 25.521], [-0.476, 0.347, 25.498], [-1.513, 3.453, 25.492]]}}, {"contact_face": "(10-1)", "contact_strains_percent": [-2.2, -3.3], "area_angstrom2": 86.3, "formula": "Al20As43In20Mo63P44", "electron_barrier_eV": 0.43, "hole_barrier_eV": 0.93, "interface_energy_J_per_m2": 1.04, "k_mesh": [4, 4, 1], "largest_force_eV_per_angstrom": 0.105, "relaxation_settled": true, "thickest_mixed_layer_angstrom": 0.0, "contact_atoms": 107, "contact_atoms_over_3.6_angstrom_from_the_semiconductors": 76, "structure_from_the_learned_potential": {"lattice_angstrom": [[4.156, 8.311, 0.0], [-8.311, 4.156, 0.0], [1.168, -5.923, 42.119]], "species": ["Mo", "Mo", "Mo", "P", "P", "P", "P", "P", "P", "Mo", "Mo", "Mo", "Mo", "Mo", "Mo", "Mo", "Mo", "Mo", "P", "P", "P", "P", "P", "As", "As", "As", "In", "In", "In", "In", "In", "As", "As", "As", "As", "As", "Al", "Al", "Al", "Al", "Al", "As", "As", "As", "As", "As", "In", "In", "In", "In", "In", "As", "As", "As", "As", "As", "Al", "Al", "Al", "Al", "Al", "As", "As", "As", "As", "As", "In", "In", "In", "In", "In", "As", "As", "As", "As", "As", "Al", "Al", "Al", "Al", "Al", "As", "As", "As", "As", "As", "In", "In", "In", "In", "In", "As", "As", "As", "As", "As", "Al", "Al", "Al", "Al", "As", "Al", "As", "As", "As", "As", "P", "P", "P", "Mo", "Mo", "Mo", "Mo", "Mo", "P", "Mo", "P", "P", "P", "P", "P", "Mo", "Mo", "Mo", "Mo", "Mo", "Mo", "P", "P", "P", "Mo", "Mo", "Mo", "P", "P", "P", "Mo", "Mo", "Mo", "Mo", "Mo", "Mo", "Mo", "Mo", "Mo", "Mo", "Mo", "Mo", "P", "P", "P", "Mo", "Mo", "Mo", "P", "P", "P", "P", "P", "P", "Mo", "Mo", "Mo", "Mo", "Mo", "Mo", "P", "P", "P", "Mo", "Mo", "Mo", "P", "P", "P", "Mo", "Mo", "Mo", "Mo", "Mo", "Mo", "Mo", "Mo", "Mo", "Mo", "Mo", "Mo", "P", "P", "P"], "cartesian_positions_angstrom": [[-3.106, 3.614, -15.44], [-5.869, 5.011, -15.429], [-0.33, 2.224, -15.425], [-1.157, 10.979, -15.278], [1.62, 9.594, -15.238], [-3.935, 12.343, -15.235], [-4.158, 8.421, -14.901], [-1.346, 7.006, -14.802], [1.334, 5.666, -14.795], [-0.818, 4.717, -14.092], [-6.314, 7.56, -14.094], [-3.54, 6.191, -14.066], [-2.056, 9.166, -14.064], [-4.827, 10.519, -14.028], [0.73, 7.846, -14.032], [-4.817, 3.526, -13.153], [-7.669, 4.969, -13.133], [-2.098, 2.199, -13.066], [0.106, 3.12, -12.485], [-5.49, 5.755, -12.621], [-2.633, 4.493, -12.43], [-2.867, 11.02, -12.512], [-0.161, 9.519, -12.438], [2.571, 8.114, -12.192], [-2.998, 7.948, -11.922], [-5.366, 8.722, -11.92], [-2.223, 5.94, -10.27], [-2.067, 2.19, -10.306], [-6.253, 6.532, -10.249], [-2.034, 10.084, -10.237], [2.193, 6.441, -10.133], [-0.039, 6.239, -8.761], [-0.015, 2.093, -8.638], [-4.206, 6.217, -8.563], [-4.121, 2.096, -8.628], [-4.069, 10.401, -8.535], [-4.18, 4.151, -7.227], [-4.15, 8.306, -7.221], [0.029, 0.026, -7.232], [0.007, 4.18, -7.294], [-0.005, 8.308, -7.3], [-6.233, 4.158, -5.879], [-6.247, 8.315, -5.916], [2.071, 8.306, -5.935], [-2.067, 4.16, -5.928], [-2.056, 8.307, -5.913], [-2.078, 10.389, -4.298], [-6.233, 6.233, -4.298], [2.078, 6.233, -4.298], [-2.078, 2.078, -4.298], [-2.078, 6.233, -4.298], [-4.156, 2.078, -2.695], [-4.156, 6.233, -2.695], [-4.156, 10.389, -2.695], [0.0, 2.078, -2.695], [0.0, 6.233, -2.695], [-4.156, 4.156, -1.348], [-4.156, 8.311, -1.348], [0.0, 0.0, -1.348], [0.0, 4.156, -1.348], [0.0, 8.311, -1.348], [-6.233, 4.156, 0.0], [-6.233, 8.311, 0.0], [2.078, 8.311, 0.0], [-2.078, 4.156, 0.0], [-2.078, 8.311, 0.0], [-2.078, 10.389, 1.603], [-6.233, 6.233, 1.603], [2.078, 6.233, 1.603], [-2.078, 2.078, 1.603], [-2.078, 6.233, 1.603], [-4.156, 2.078, 3.206], [-4.156, 6.233, 3.206], [-4.156, 10.389, 3.206], [0.0, 2.078, 3.206], [0.0, 6.233, 3.206], [-4.156, 4.156, 4.554], [-4.156, 8.311, 4.554], [0.0, 0.0, 4.554], [0.0, 4.156, 4.554], [0.0, 8.311, 4.554], [-6.253, 4.218, 5.907], [-6.207, 8.338, 5.931], [2.096, 8.247, 5.922], [-2.068, 4.18, 5.899], [-2.111, 8.234, 5.902], [-2.241, 10.371, 7.369], [-1.909, 2.066, 7.425], [-6.129, 6.288, 7.547], [-2.079, 6.202, 7.581], [2.069, 6.204, 7.619], [-0.04, 10.27, 8.666], [0.128, 2.283, 9.129], [-4.15, 10.644, 9.206], [-0.03, 6.086, 9.231], [-4.127, 6.071, 9.255], [-0.071, 8.342, 10.092], [-4.286, 3.804, 10.187], [-8.126, 4.416, 10.478], [-0.416, 4.107, 10.701], [1.974, 8.843, 11.29], [-4.109, 7.225, 11.476], [-4.611, 9.782, 11.564], [-2.489, 2.984, 11.626], [-1.852, 8.378, 11.704], [-6.093, 3.927, 11.763], [-0.308, 4.123, 13.112], [-3.33, 5.53, 13.132], [-5.955, 6.85, 13.145], [0.132, 8.812, 13.206], [2.959, 7.447, 13.216], [-2.611, 10.25, 13.267], [-2.43, 3.518, 14.163], [-5.379, 4.759, 14.215], [2.057, 5.652, 14.364], [0.308, 2.154, 14.333], [-0.736, 7.029, 14.378], [-3.519, 8.388, 14.439], [-4.673, 2.416, 14.414], [-1.93, 1.118, 14.468], [-7.624, 3.892, 14.482], [-2.828, 6.279, 15.353], [-0.025, 4.965, 15.339], [-5.582, 7.711, 15.371], [1.268, 7.572, 15.71], [-1.513, 8.932, 15.749], [-4.277, 10.313, 15.776], [-2.087, 4.266, 16.544], [-4.906, 5.632, 16.552], [0.654, 2.877, 16.539], [-4.35, 3.23, 16.708], [-7.14, 4.585, 16.772], [-1.606, 1.834, 16.772], [0.396, 9.279, 17.155], [-2.361, 10.663, 17.164], [3.15, 7.889, 17.166], [-0.847, 6.786, 17.541], [-3.618, 8.167, 17.554], [1.918, 5.4, 17.545], [-3.272, 5.406, 18.238], [-6.05, 6.797, 18.236], [-0.492, 4.026, 18.236], [-1.2, 9.538, 18.902], [-3.978, 10.917, 18.9], [1.558, 8.155, 18.909], [-2.855, 2.772, 19.222], [-5.626, 4.15, 19.22], [-0.088, 1.383, 19.218], [-2.247, 7.445, 19.417], [-5.022, 8.829, 19.418], [0.517, 6.063, 19.419], [-1.543, 5.402, 20.565], [-4.311, 6.787, 20.563], [1.228, 4.017, 20.566], [0.2, 8.886, 20.772], [-2.57, 10.27, 20.764], [2.97, 7.499, 20.764], [-3.75, 4.449, 20.693], [-6.518, 5.834, 20.687], [-0.98, 3.065, 20.69], [-1.867, 8.216, 21.704], [-4.637, 9.601, 21.704], [0.904, 6.83, 21.706], [-4.694, 2.564, 21.69], [-7.463, 3.95, 21.685], [-1.921, 1.178, 21.69], [-1.215, 6.063, 22.855], [-3.979, 7.448, 22.856], [1.56, 4.678, 22.857], [-3.478, 4.996, 23.051], [-6.242, 6.384, 23.046], [-0.704, 3.613, 23.048], [-2.884, 2.712, 23.49], [-5.66, 4.099, 23.472], [-0.111, 1.326, 23.472], [0.179, 8.833, 23.807], [-2.601, 10.225, 23.799], [2.946, 7.449, 23.814], [-2.288, 7.376, 24.468], [-5.048, 8.771, 24.464], [0.485, 6.006, 24.456], [-4.375, 3.258, 25.424], [-7.116, 4.637, 25.427], [-1.553, 1.854, 25.421], [-1.924, 4.659, 25.533], [-4.678, 6.05, 25.53], [0.874, 3.291, 25.511], [-1.255, 9.453, 25.629], [-4.011, 10.842, 25.649], [1.529, 8.079, 25.655]]}, "structure_relaxed_in_r2scan": {"lattice_angstrom": [[4.156, 8.311, 0.0], [-8.311, 4.156, 0.0], [1.156, -5.928, 42.131]], "species": ["Mo", "Mo", "Mo", "P", "P", "P", "P", "P", "P", "Mo", "Mo", "Mo", "Mo", "Mo", "Mo", "Mo", "Mo", "Mo", "P", "P", "P", "P", "P", "As", "As", "As", "In", "In", "In", "In", "In", "As", "As", "As", "As", "As", "Al", "Al", "Al", "Al", "Al", "As", "As", "As", "As", "As", "In", "In", "In", "In", "In", "As", "As", "As", "As", "As", "Al", "Al", "Al", "Al", "Al", "As", "As", "As", "As", "As", "In", "In", "In", "In", "In", "As", "As", "As", "As", "As", "Al", "Al", "Al", "Al", "Al", "As", "As", "As", "As", "As", "In", "In", "In", "In", "In", "As", "As", "As", "As", "As", "Al", "Al", "Al", "Al", "As", "Al", "As", "As", "As", "As", "P", "P", "P", "Mo", "Mo", "Mo", "Mo", "Mo", "P", "Mo", "P", "P", "P", "P", "P", "Mo", "Mo", "Mo", "Mo", "Mo", "Mo", "P", "P", "P", "Mo", "Mo", "Mo", "P", "P", "P", "Mo", "Mo", "Mo", "Mo", "Mo", "Mo", "Mo", "Mo", "Mo", "Mo", "Mo", "Mo", "P", "P", "P", "Mo", "Mo", "Mo", "P", "P", "P", "P", "P", "P", "Mo", "Mo", "Mo", "Mo", "Mo", "Mo", "P", "P", "P", "Mo", "Mo", "Mo", "P", "P", "P", "Mo", "Mo", "Mo", "Mo", "Mo", "Mo", "Mo", "Mo", "Mo", "Mo", "Mo", "Mo", "P", "P", "P"], "cartesian_positions_angstrom": [[-3.102, 3.608, -15.444], [-5.867, 5.01, -15.416], [-0.325, 2.211, -15.432], [-1.152, 10.957, -15.257], [1.609, 9.564, -15.228], [-3.937, 12.32, -15.211], [-4.165, 8.387, -14.912], [-1.35, 6.97, -14.798], [1.318, 5.649, -14.777], [-0.815, 4.694, -14.074], [-6.327, 7.526, -14.101], [-3.552, 6.131, -14.075], [-2.062, 9.138, -14.104], [-4.831, 10.494, -14.038], [0.72, 7.827, -14.02], [-4.827, 3.511, -13.141], [-7.655, 4.974, -13.115], [-2.08, 2.212, -13.087], [0.12, 3.129, -12.413], [-5.463, 5.765, -12.622], [-2.634, 4.488, -12.414], [-2.892, 10.99, -12.526], [-0.149, 9.505, -12.397], [2.58, 8.132, -12.174], [-2.967, 7.971, -11.931], [-5.358, 8.698, -11.923], [-2.222, 5.958, -10.275], [-2.069, 2.153, -10.292], [-6.296, 6.489, -10.252], [-1.992, 10.087, -10.264], [2.193, 6.406, -10.122], [-0.043, 6.238, -8.74], [-0.028, 2.076, -8.598], [-4.216, 6.218, -8.57], [-4.12, 2.105, -8.604], [-4.052, 10.41, -8.539], [-4.173, 4.163, -7.221], [-4.15, 8.309, -7.233], [0.012, 0.01, -7.216], [0.001, 4.174, -7.286], [-0.005, 8.31, -7.295], [-6.235, 4.159, -5.873], [-6.245, 8.315, -5.91], [2.06, 8.303, -5.914], [-2.067, 4.165, -5.911], [-2.062, 8.309, -5.906], [-2.078, 10.389, -4.298], [-6.233, 6.233, -4.298], [2.078, 6.233, -4.298], [-2.078, 2.078, -4.298], [-2.078, 6.233, -4.298], [-4.156, 2.078, -2.695], [-4.156, 6.233, -2.695], [-4.156, 10.389, -2.695], [0.0, 2.078, -2.695], [0.0, 6.233, -2.695], [-4.156, 4.156, -1.348], [-4.156, 8.311, -1.348], [0.0, 0.0, -1.348], [0.0, 4.156, -1.348], [0.0, 8.311, -1.348], [-6.233, 4.156, 0.0], [-6.233, 8.311, 0.0], [2.078, 8.311, 0.0], [-2.078, 4.156, 0.0], [-2.078, 8.311, 0.0], [-2.078, 10.389, 1.603], [-6.233, 6.233, 1.603], [2.078, 6.233, 1.603], [-2.078, 2.078, 1.603], [-2.078, 6.233, 1.603], [-4.156, 2.078, 3.206], [-4.156, 6.233, 3.206], [-4.156, 10.389, 3.206], [0.0, 2.078, 3.206], [0.0, 6.233, 3.206], [-4.156, 4.156, 4.554], [-4.156, 8.311, 4.554], [0.0, 0.0, 4.554], [0.0, 4.156, 4.554], [0.0, 8.311, 4.554], [-6.252, 4.223, 5.899], [-6.204, 8.34, 5.927], [2.098, 8.254, 5.919], [-2.067, 4.191, 5.885], [-2.11, 8.232, 5.895], [-2.248, 10.375, 7.363], [-1.902, 2.086, 7.418], [-6.1, 6.287, 7.555], [-2.085, 6.199, 7.589], [2.08, 6.209, 7.623], [-0.035, 10.292, 8.633], [0.136, 2.317, 9.109], [-4.146, 10.662, 9.204], [-0.028, 6.083, 9.22], [-4.11, 6.066, 9.271], [-0.074, 8.358, 10.058], [-4.29, 3.791, 10.207], [-8.119, 4.45, 10.444], [-0.415, 4.109, 10.713], [1.988, 8.815, 11.251], [-4.045, 7.235, 11.504], [-4.6, 9.769, 11.551], [-2.486, 2.946, 11.607], [-1.812, 8.42, 11.678], [-6.114, 3.957, 11.752], [-0.298, 4.174, 13.128], [-3.34, 5.5, 13.129], [-5.947, 6.867, 13.113], [0.148, 8.868, 13.237], [2.954, 7.445, 13.219], [-2.618, 10.285, 13.29], [-2.394, 3.478, 14.153], [-5.401, 4.809, 14.226], [2.063, 5.635, 14.363], [0.315, 2.182, 14.355], [-0.738, 7.055, 14.377], [-3.516, 8.401, 14.433], [-4.697, 2.45, 14.425], [-1.896, 1.114, 14.459], [-7.647, 3.907, 14.482], [-2.831, 6.275, 15.353], [-0.02, 4.97, 15.368], [-5.582, 7.692, 15.387], [1.292, 7.596, 15.665], [-1.507, 8.96, 15.722], [-4.271, 10.334, 15.748], [-2.087, 4.276, 16.545], [-4.896, 5.642, 16.559], [0.656, 2.894, 16.548], [-4.35, 3.229, 16.753], [-7.14, 4.6, 16.793], [-1.604, 1.84, 16.789], [0.398, 9.27, 17.142], [-2.363, 10.674, 17.155], [3.15, 7.892, 17.161], [-0.836, 6.822, 17.513], [-3.607, 8.186, 17.519], [1.932, 5.426, 17.514], [-3.266, 5.408, 18.236], [-6.048, 6.799, 18.241], [-0.496, 4.03, 18.239], [-1.199, 9.548, 18.894], [-3.977, 10.92, 18.894], [1.564, 8.161, 18.901], [-2.858, 2.781, 19.22], [-5.622, 4.161, 19.219], [-0.084, 1.391, 19.222], [-2.242, 7.448, 19.397], [-5.023, 8.828, 19.394], [0.516, 6.067, 19.396], [-1.546, 5.407, 20.575], [-4.301, 6.787, 20.574], [1.23, 4.021, 20.576], [0.195, 8.878, 20.76], [-2.576, 10.256, 20.751], [2.962, 7.487, 20.753], [-3.749, 4.452, 20.7], [-6.515, 5.842, 20.692], [-0.977, 3.068, 20.698], [-1.865, 8.216, 21.719], [-4.638, 9.598, 21.714], [0.901, 6.829, 21.721], [-4.704, 2.551, 21.678], [-7.47, 3.932, 21.664], [-1.927, 1.162, 21.679], [-1.217, 6.061, 22.849], [-3.975, 7.45, 22.845], [1.562, 4.68, 22.851], [-3.486, 4.992, 23.075], [-6.246, 6.372, 23.07], [-0.709, 3.606, 23.074], [-2.897, 2.692, 23.491], [-5.677, 4.08, 23.471], [-0.117, 1.304, 23.47], [0.172, 8.81, 23.821], [-2.616, 10.218, 23.809], [2.945, 7.441, 23.822], [-2.305, 7.338, 24.483], [-5.065, 8.723, 24.487], [0.464, 5.964, 24.479], [-4.379, 3.243, 25.408], [-7.125, 4.619, 25.439], [-1.568, 1.836, 25.41], [-1.916, 4.679, 25.528], [-4.676, 6.063, 25.539], [0.884, 3.295, 25.515], [-1.258, 9.458, 25.62], [-4.018, 10.834, 25.663], [1.526, 8.073, 25.65]]}}, {"contact_face": "(100)", "contact_strains_percent": [-1.3, -3.3], "area_angstrom2": 86.3, "formula": "Al20As44In25Mo51P35", "electron_barrier_eV": 0.57, "hole_barrier_eV": 0.79, "interface_energy_J_per_m2": 1.15, "rough_electron_barriers_at_the_semiconductors_upper_and_lower_faces_from_the_field_in_its_middle_eV": [0.7, 0.44], "k_mesh": [4, 4, 1], "largest_force_eV_per_angstrom": 0.14, "relaxation_settled": true, "thickest_mixed_layer_angstrom": 0.0, "contact_atoms": 86, "contact_atoms_over_3.6_angstrom_from_the_semiconductors": 55, "structure_from_the_learned_potential": {"lattice_angstrom": [[4.156, 8.311, 0.0], [-8.311, 4.156, 0.0], [5.06, 1.175, 40.882]], "species": ["Mo", "Mo", "Mo", "P", "P", "P", "P", "P", "P", "Mo", "Mo", "Mo", "Mo", "Mo", "Mo", "Mo", "Mo", "Mo", "P", "P", "P", "P", "P", "As", "As", "As", "In", "In", "In", "In", "In", "As", "As", "As", "As", "As", "Al", "Al", "Al", "Al", "Al", "As", "As", "As", "As", "As", "In", "In", "In", "In", "In", "As", "As", "As", "As", "As", "Al", "Al", "Al", "Al", "Al", "As", "As", "As", "As", "As", "In", "In", "In", "In", "In", "As", "As", "As", "As", "As", "Al", "Al", "Al", "Al", "Al", "As", "As", "As", "As", "As", "In", "In", "In", "In", "In", "As", "As", "As", "As", "As", "Al", "Al", "Al", "Al", "Al", "As", "As", "As", "As", "As", "In", "In", "In", "In", "In", "As", "P", "P", "P", "Mo", "Mo", "Mo", "P", "P", "P", "Mo", "Mo", "Mo", "Mo", "Mo", "Mo", "Mo", "Mo", "Mo", "Mo", "Mo", "Mo", "P", "P", "P", "Mo", "Mo", "Mo", "P", "P", "P", "P", "P", "P", "Mo", "Mo", "Mo", "Mo", "Mo", "Mo", "P", "P", "P", "Mo", "Mo", "Mo", "P", "P", "P", "Mo", "Mo", "Mo", "Mo", "Mo", "Mo", "Mo", "Mo", "Mo", "Mo", "Mo", "Mo", "P", "P", "P"], "cartesian_positions_angstrom": [[-1.021, 8.86, -15.433], [1.742, 7.462, -15.418], [-3.796, 10.248, -15.432], [-1.591, 11.189, -15.245], [1.186, 9.809, -15.252], [-0.195, 0.126, -15.228], [0.032, 4.039, -14.896], [-2.782, 5.47, -14.805], [-5.456, 6.805, -14.801], [-3.312, 7.756, -14.094], [2.186, 4.907, -14.092], [-2.081, 3.326, -14.058], [-0.59, 6.278, -14.068], [-4.874, 4.62, -14.017], [0.731, 1.93, -14.018], [0.648, 8.93, -13.145], [3.564, 7.463, -13.13], [-2.042, 10.292, -13.065], [1.357, 6.712, -12.617], [-4.243, 9.328, -12.463], [-3.984, 2.953, -12.429], [-1.517, 7.98, -12.421], [-6.723, 4.31, -12.359], [-1.245, 1.457, -12.359], [-1.144, 4.538, -11.917], [1.238, 3.754, -11.906], [-2.087, 10.338, -10.317], [-1.932, 6.544, -10.255], [-6.344, 5.903, -10.256], [2.094, 5.928, -10.241], [-2.12, 2.513, -10.1], [-4.141, 6.227, -8.792], [-4.135, 10.389, -8.64], [-0.064, 10.398, -8.592], [0.057, 6.262, -8.555], [-0.017, 2.076, -8.538], [-4.152, 4.192, -7.287], [-4.16, 8.288, -7.314], [-0.025, -0.011, -7.231], [0.024, 4.169, -7.217], [0.025, 8.325, -7.216], [-6.227, 4.164, -5.927], [-6.201, 8.311, -5.91], [2.082, 8.311, -5.878], [-2.084, 4.158, -5.919], [-2.091, 8.304, -5.932], [-2.078, 10.389, -4.298], [-6.233, 6.233, -4.298], [2.078, 6.233, -4.298], [-2.078, 2.078, -4.298], [-2.078, 6.233, -4.298], [-4.156, 2.078, -2.695], [-4.156, 6.233, -2.695], [-4.156, 10.389, -2.695], [0.0, 2.078, -2.695], [0.0, 6.233, -2.695], [-4.156, 4.156, -1.348], [-4.156, 8.311, -1.348], [0.0, 0.0, -1.348], [0.0, 4.156, -1.348], [0.0, 8.311, -1.348], [-6.233, 4.156, 0.0], [-6.233, 8.311, 0.0], [2.078, 8.311, 0.0], [-2.078, 4.156, 0.0], [-2.078, 8.311, 0.0], [-2.078, 10.389, 1.603], [-6.233, 6.233, 1.603], [2.078, 6.233, 1.603], [-2.078, 2.078, 1.603], [-2.078, 6.233, 1.603], [-4.156, 2.078, 3.206], [-4.156, 6.233, 3.206], [-4.156, 10.389, 3.206], [0.0, 2.078, 3.206], [0.0, 6.233, 3.206], [-4.156, 4.156, 4.554], [-4.156, 8.311, 4.554], [0.0, 0.0, 4.554], [0.0, 4.156, 4.554], [0.0, 8.311, 4.554], [-6.235, 4.106, 5.889], [-6.229, 8.314, 5.912], [2.074, 8.315, 5.898], [-2.072, 4.182, 5.902], [-2.084, 8.298, 5.923], [-6.2, 6.189, 7.453], [-2.082, 2.099, 7.479], [2.071, 6.249, 7.507], [-2.154, 10.368, 7.539], [-2.039, 6.232, 7.551], [0.032, 2.041, 9.026], [-0.023, 10.396, 9.072], [-4.154, 6.165, 9.114], [0.046, 6.256, 9.183], [-4.225, 10.41, 9.188], [0.107, 4.079, 10.394], [-4.245, 8.245, 10.429], [0.079, 8.394, 10.492], [-4.212, 4.093, 10.493], [-0.059, 0.082, 10.524], [-1.989, 3.887, 11.64], [-2.11, 8.391, 11.68], [-6.292, 4.264, 11.893], [-6.244, 8.101, 11.926], [2.052, 8.596, 12.012], [-1.983, 6.125, 12.861], [2.518, 6.256, 13.036], [-2.794, 10.421, 13.208], [-1.529, 2.497, 13.902], [-6.526, 6.11, 13.909], [-3.693, 5.189, 14.676], [-1.081, 6.567, 15.198], [-3.9, 7.98, 15.359], [1.571, 5.153, 15.472], [-4.469, 10.296, 15.604], [1.061, 7.526, 15.678], [-1.685, 8.874, 15.684], [0.491, 9.884, 15.698], [3.308, 8.488, 15.73], [-2.24, 11.278, 15.765], [0.142, 2.256, 16.315], [-2.674, 3.612, 16.399], [-5.416, 4.99, 16.461], [-2.897, 6.438, 16.834], [-5.658, 7.864, 16.929], [-0.231, 5.162, 16.94], [1.924, 9.255, 17.681], [-3.637, 12.021, 17.703], [-0.862, 10.631, 17.712], [2.172, 6.326, 17.958], [-3.36, 9.078, 17.954], [-0.585, 7.715, 17.992], [-1.162, 3.052, 18.175], [-6.778, 5.844, 18.204], [-3.963, 4.416, 18.224], [0.875, 3.714, 19.339], [-1.904, 5.1, 19.312], [-4.665, 6.477, 19.308], [0.304, 6.028, 19.451], [-2.476, 7.416, 19.45], [-5.235, 8.798, 19.45], [3.291, 8.546, 19.526], [0.528, 9.92, 19.529], [-2.25, 11.316, 19.537], [1.257, 7.918, 20.437], [-1.522, 9.308, 20.439], [-4.294, 10.694, 20.436], [-1.567, 2.284, 20.489], [-4.341, 3.657, 20.503], [-7.118, 5.053, 20.499], [0.549, 3.054, 21.633], [-2.229, 4.442, 21.625], [-4.992, 5.822, 21.62], [0.034, 5.495, 21.82], [-2.735, 6.884, 21.823], [-5.502, 8.264, 21.822], [2.22, 6.4, 22.23], [-0.549, 7.784, 22.228], [-3.322, 9.172, 22.246], [3.313, 8.582, 22.57], [0.545, 9.962, 22.557], [-2.236, 11.356, 22.569], [-1.165, 3.104, 23.228], [-3.926, 4.506, 23.238], [-6.69, 5.877, 23.233], [0.906, 7.242, 24.185], [-1.836, 8.62, 24.187], [-4.658, 10.025, 24.185], [1.233, 4.43, 24.279], [-1.537, 5.828, 24.292], [-4.286, 7.228, 24.312], [1.959, 9.349, 24.405], [-0.8, 10.739, 24.391], [-3.583, 12.115, 24.418]]}, "structure_relaxed_in_r2scan": {"lattice_angstrom": [[4.156, 8.311, 0.0], [-8.311, 4.156, 0.0], [5.033, 1.173, 40.914]], "species": ["Mo", "Mo", "Mo", "P", "P", "P", "P", "P", "P", "Mo", "Mo", "Mo", "Mo", "Mo", "Mo", "Mo", "Mo", "Mo", "P", "P", "P", "P", "P", "As", "As", "As", "In", "In", "In", "In", "In", "As", "As", "As", "As", "As", "Al", "Al", "Al", "Al", "Al", "As", "As", "As", "As", "As", "In", "In", "In", "In", "In", "As", "As", "As", "As", "As", "Al", "Al", "Al", "Al", "Al", "As", "As", "As", "As", "As", "In", "In", "In", "In", "In", "As", "As", "As", "As", "As", "Al", "Al", "Al", "Al", "Al", "As", "As", "As", "As", "As", "In", "In", "In", "In", "In", "As", "As", "As", "As", "As", "Al", "Al", "Al", "Al", "Al", "As", "As", "As", "As", "As", "In", "In", "In", "In", "In", "As", "P", "P", "P", "Mo", "Mo", "Mo", "P", "P", "P", "Mo", "Mo", "Mo", "Mo", "Mo", "Mo", "Mo", "Mo", "Mo", "Mo", "Mo", "Mo", "P", "P", "P", "Mo", "Mo", "Mo", "P", "P", "P", "P", "P", "P", "Mo", "Mo", "Mo", "Mo", "Mo", "Mo", "P", "P", "P", "Mo", "Mo", "Mo", "P", "P", "P", "Mo", "Mo", "Mo", "Mo", "Mo", "Mo", "Mo", "Mo", "Mo", "Mo", "Mo", "Mo", "P", "P", "P"], "cartesian_positions_angstrom": [[-0.936, 8.84, -15.43], [1.816, 7.447, -15.395], [-3.72, 10.241, -15.424], [-1.492, 11.197, -15.229], [1.264, 9.814, -15.224], [-0.112, 0.13, -15.198], [0.129, 4.056, -14.91], [-2.707, 5.494, -14.796], [-5.356, 6.81, -14.783], [-3.229, 7.775, -14.073], [2.289, 4.936, -14.098], [-1.983, 3.343, -14.094], [-0.5, 6.31, -14.059], [-4.779, 4.629, -14.01], [0.819, 1.944, -14.057], [0.75, 8.941, -13.121], [3.648, 7.468, -13.107], [-1.962, 10.272, -13.077], [1.436, 6.711, -12.633], [-4.167, 9.316, -12.402], [-3.889, 2.964, -12.364], [-1.425, 7.972, -12.403], [-6.633, 4.294, -12.314], [-1.121, 1.502, -12.362], [-1.044, 4.568, -11.989], [1.343, 3.812, -11.879], [-2.074, 10.37, -10.3], [-1.936, 6.494, -10.269], [-6.352, 5.912, -10.24], [2.122, 5.994, -10.219], [-2.237, 2.479, -10.152], [-4.143, 6.214, -8.776], [-4.124, 10.402, -8.612], [-0.09, 10.376, -8.532], [0.048, 6.257, -8.554], [-0.069, 2.071, -8.574], [-4.159, 4.187, -7.27], [-4.163, 8.284, -7.313], [-0.026, 0.009, -7.231], [0.014, 4.153, -7.235], [0.004, 8.297, -7.195], [-6.235, 4.17, -5.912], [-6.211, 8.31, -5.912], [2.076, 8.311, -5.873], [-2.084, 4.157, -5.91], [-2.108, 8.298, -5.912], [-2.078, 10.389, -4.298], [-6.233, 6.233, -4.298], [2.078, 6.233, -4.298], [-2.078, 2.078, -4.298], [-2.078, 6.233, -4.298], [-4.156, 2.078, -2.695], [-4.156, 6.233, -2.695], [-4.156, 10.389, -2.695], [0.0, 2.078, -2.695], [0.0, 6.233, -2.695], [-4.156, 4.156, -1.348], [-4.156, 8.311, -1.348], [0.0, 0.0, -1.348], [0.0, 4.156, -1.348], [0.0, 8.311, -1.348], [-6.233, 4.156, 0.0], [-6.233, 8.311, 0.0], [2.078, 8.311, 0.0], [-2.078, 4.156, 0.0], [-2.078, 8.311, 0.0], [-2.078, 10.389, 1.603], [-6.233, 6.233, 1.603], [2.078, 6.233, 1.603], [-2.078, 2.078, 1.603], [-2.078, 6.233, 1.603], [-4.156, 2.078, 3.206], [-4.156, 6.233, 3.206], [-4.156, 10.389, 3.206], [0.0, 2.078, 3.206], [0.0, 6.233, 3.206], [-4.156, 4.156, 4.554], [-4.156, 8.311, 4.554], [0.0, 0.0, 4.554], [0.0, 4.156, 4.554], [0.0, 8.311, 4.554], [-6.236, 4.118, 5.885], [-6.232, 8.322, 5.907], [2.071, 8.332, 5.887], [-2.074, 4.197, 5.899], [-2.088, 8.308, 5.915], [-6.215, 6.199, 7.455], [-2.087, 2.114, 7.474], [2.058, 6.267, 7.497], [-2.16, 10.376, 7.533], [-2.059, 6.249, 7.553], [0.016, 2.065, 9.021], [-0.03, 10.408, 9.05], [-4.174, 6.191, 9.108], [0.03, 6.282, 9.162], [-4.237, 10.445, 9.16], [0.099, 4.115, 10.38], [-4.28, 8.29, 10.413], [0.098, 8.415, 10.485], [-4.228, 4.104, 10.473], [-0.064, 0.098, 10.528], [-2.007, 3.872, 11.604], [-2.123, 8.462, 11.603], [-6.288, 4.282, 11.887], [-6.277, 8.125, 11.912], [2.059, 8.608, 12.023], [-2.107, 6.167, 12.72], [2.397, 6.247, 13.146], [-2.843, 10.441, 13.207], [-1.529, 2.546, 13.91], [-6.447, 6.121, 13.93], [-3.664, 5.057, 14.679], [-1.111, 6.523, 15.024], [-3.903, 7.831, 14.951], [1.582, 5.016, 15.885], [-4.464, 10.157, 15.628], [1.022, 7.4, 15.663], [-1.75, 8.762, 15.704], [0.456, 9.742, 15.74], [3.315, 8.41, 15.798], [-2.264, 11.146, 15.776], [0.164, 2.205, 16.262], [-2.701, 3.49, 16.424], [-5.387, 4.851, 16.476], [-2.92, 6.389, 16.764], [-5.315, 7.714, 16.951], [-0.422, 5.245, 16.973], [1.971, 9.215, 17.718], [-3.598, 12.005, 17.733], [-0.812, 10.588, 17.732], [2.205, 6.274, 17.947], [-3.288, 9.063, 17.976], [-0.543, 7.693, 17.974], [-1.138, 3.031, 18.16], [-6.709, 5.822, 18.182], [-3.918, 4.371, 18.25], [0.907, 3.692, 19.339], [-1.869, 5.09, 19.371], [-4.584, 6.44, 19.342], [0.355, 6.005, 19.469], [-2.405, 7.416, 19.495], [-5.199, 8.77, 19.467], [3.342, 8.532, 19.536], [0.575, 9.907, 19.551], [-2.206, 11.292, 19.555], [1.315, 7.917, 20.48], [-1.458, 9.306, 20.508], [-4.247, 10.688, 20.485], [-1.524, 2.262, 20.526], [-4.298, 3.638, 20.549], [-7.065, 5.032, 20.526], [0.588, 3.02, 21.626], [-2.187, 4.403, 21.656], [-4.953, 5.791, 21.644], [0.082, 5.474, 21.853], [-2.686, 6.859, 21.859], [-5.458, 8.243, 21.864], [2.268, 6.388, 22.247], [-0.485, 7.768, 22.248], [-3.279, 9.164, 22.268], [3.36, 8.564, 22.605], [0.616, 9.952, 22.594], [-2.194, 11.358, 22.603], [-1.088, 3.128, 23.282], [-3.861, 4.528, 23.295], [-6.628, 5.904, 23.279], [0.957, 7.236, 24.214], [-1.785, 8.606, 24.176], [-4.602, 10.017, 24.196], [1.269, 4.399, 24.305], [-1.498, 5.792, 24.334], [-4.258, 7.182, 24.343], [2.016, 9.331, 24.446], [-0.757, 10.712, 24.405], [-3.538, 12.091, 24.441]]}}], "notes_on_the_results": {"notes": ["in cell 1 the two interfaces together are rich in the semiconductor's anions, as the search could choose among a face's endings and add atoms; a real contact with fewer to draw on could have another barrier", "the search could add or remove atoms at the chemical potentials given, as if from a reservoir, and the interface energy includes what that gained; had the two crystals been their only source, with pure elements left over or the alloy's proportions shifted, the same cells would give 1.39 J/m², or less if those elements reacted in turn", "along (001) this ordered alloy is a stack of pure planes, and the search tried only three of each face's four endings, so which parent compound's layer meets the contact, and a surplus of up to a plane, may come from that limit or from only a slight preference"]}, "run_times": ["structure search with the learned potential PET-MAD, 6 runs (164 to 195 atoms): 587 to 973 s each on 16 vCPUs (AMD EPYC, Intel Xeon).", "r²SCAN relaxation in our DFT code, 4 runs (164 to 190 atoms): 323 to 962 s each on 16 vCPUs (AMD EPYC).", "r²SCAN single point in our DFT code (164 atoms): 835 s on 60 vCPUs (Intel Xeon).", "r²SCAN single point in our DFT code, 3 runs (175 to 190 atoms): 149 to 296 s each on 60 vCPUs (AMD EPYC)."]}